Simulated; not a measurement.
{"formula": "YAlSe3", "space_group": "Cm", "property": "refractive index and optical absorption", "method": {"name": "r²SCAN+rVV10 by independent particles, moved to HSE06's gap, without excitons, local fields, phonons or spin–orbit coupling", "program": "dft", "known_error": "In our tests on 54 crystals with direct gaps over 1.2 eV, it missed the refractive index measured below the gap by 3% on average, while Abbe numbers were about a quarter too high, and absorption near the edge was often only half the measured."}, "notes": ["The onsets share the error of HSE06's gap. In our tests on 150 semiconductors to which it gave 1 to 4 eV, HSE06 missed the measured gap by 0.3 eV on average, and was up to about 1 eV too narrow in ionic ones.", "Coordinates of k are in the reciprocal axes of the conventional cell.", "The remaining notes are on the crystal's structure and ground state.", "The gap in r²SCAN+rVV10 is typically 20 to 30% too narrow, by our tests."], "caution": "The crystal's structure or ground state is in some doubt; see the notes after the results.", "values": {"refractive_index_at_long_wavelengths": 2.4, "electronic_permittivity": 5.77, "refractive_index_at_589_nm": 2.58, "refractive_index_at_589_nm_by_polarisation": {"at 18° from a": 2.49, "along b": 2.61, "at 18° from c": 2.63}, "birefringence_at_long_wavelengths": 0.093, "birefringence_at_589_nm": 0.143, "abbe_number": null, "onset_of_direct_absorption_at_1_per_μm_eV": 2.52, "onset_above_band_gap_eV": 0.39, "onset_of_direct_absorption_at_10_per_μm_eV": 3.56, "direct_absorption_at_589_nm_per_μm": 0, "efficiency_of_an_ideal_solar_cell_0.5_μm_thick_by_direct_absorption_percent": 11.6}, "structure": {"cell": {"a": 16.133, "b": 3.955, "c": 10.723, "beta": 126.13}, "sites": [["Y", "2a", 0, 0, 0], ["Y", "2a", 0.1904, 0, 0.4383], ["Al", "2a", 0.4638, 0, 0.346], ["Al", "2a", 0.4993, 0, 0.7284], ["Se", "2a", 0.1044, 0, 0.8538], ["Se", "2a", 0.3706, 0, 0.7832], ["Se", "2a", 0.3753, 0, 0.4601], ["Se", "2a", 0.6371, 0, 0.2042], ["Se", "2a", 0.6367, 0, 0.5634], ["Se", "2a", 0.9219, 0, 0.1875]], "relaxed_in": "r²SCAN+rVV10", "starting_structure": "a calculated one from the Alexandria database"}, "ground_state": {"method": "r²SCAN+rVV10", "program": "dft", "energy_above_hull_meV_per_atom": 52, "magnetic_order": "none"}, "notes_on_the_results": {"notes": ["Every transition is moved up by 0.49 eV, which makes the least direct gap 2.23 eV, as in HSE06. The band gap in HSE06 is 2.13 eV, and without phonons nothing is absorbed between the two.", "The transition across r²SCAN+rVV10's least direct gap, at the zone-boundary point k = (0, 0, 0.5), is weak: its Kane energy 2|p|²/m is 0.05 eV, as a mean over polarisations. The first transition at that point whose mean Kane energy is 1 eV or more lies 0.75 eV higher.", "Some polarisation reaches 1 per μm at 2.41 eV, and at 2.76 eV all of them do, a spread of 0.35 eV. The first polarisation lies along c and the last at 20° from a, 75° apart.", "Up to 9 eV, the mean ε₂, smoothed by 0.1 eV, has peaks of 7.2 at 4.8 eV and 8.9 at 6.1 eV.", "The mean index rises by 0.1760 from 656 to 486 nm, for an Abbe number of 9.0, which doesn't count, since the crystal absorbs at or near those wavelengths.", "Sunlight (AM1.5G) offers 11.9 mA/cm² above the band gap of 2.13 eV, of which a film 500 nm thick on a mirror, with no reflection at its front, absorbs 6.9 by direct transitions. With only the radiative loss of a perfect absorber with that gap, a film's efficiency would be 11.6%.", "The remaining notes are on the crystal's structure and ground state.", "Another structure of this formula, one from Alexandria in space group Pm, lies 27 meV per atom below the crystal."]}, "run_times": {"this_property": ["HSE06 single point with band energies (10 atoms, 54 k-points, bands at 2 k-points): 26 s on 16 vCPUs (Intel Xeon).", "r²SCAN+rVV10 single point with independent-particle optics (10 atoms, 81 k-points, 122 bands, k·p interpolation between the k-points): 93 s on 4 vCPUs (Intel Xeon).", "r²SCAN+rVV10 single point with independent-particle optics (10 atoms, 81 k-points, 1 k-point for the optics, 29 empty bands): 99 s on 4 vCPUs (Intel Xeon).", "Together these used 20 vCPU-minutes."]}}